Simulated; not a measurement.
{"formula": "La4Zr3O12", "space_group": "P1", "property": "point defect", "of": {"defect": "interstitial H"}, "method": {"name": "r²SCAN supercell at one k-point, searched from several starting structures in PBEsol, corrected for its size, and set against HSE06's band edges", "program": "VASP 6.6.1, with our DFT code for the band edges and the permittivity, and pydefect 0.10.1 for the correction", "known_error": "Hydrogen's levels were 0.07 eV from measured ones on average in eight semiconductors, though in wide gaps it came out deep where a shallow state is also seen; formation energies were 0.5 eV off for Schottky and Frenkel pairs, nearly all in halides, and a like calculation of neutral oxygen vacancies was 0.8 eV off."}, "notes": ["Charges from +1 to −1 were calculated, in a supercell of 57 atoms whose images lie 9.5 Å apart. There, at one mean-value k-point, away from Γ, VASP relaxed eleven defect structures with PBEsol, and then, with r²SCAN, the best at each charge that the defect held. A relaxation stops, often at its first step in the second functional, once it is predicted to gain under 4 meV more in the first or 8 meV in the second, and that gain is counted. One that runs out of steps may have up to 50 meV left. The size correction (after Kumagai and Oba) uses a static permittivity of 22 to 30 by axis.", "Only its likeliest places were calculated, so a lower one may have been missed. Only the nearest neighbours are listed, so longer bonds may be left out. HSE06 often makes so wide a gap too narrow, by a few tenths of an eV or, in the widest, by over 2 eV, so levels may lie further from one edge or both than is given, and one just inside the true gap may be missed. The edges' error also passes into the formation energies of charged states, and of those with a shallow or localised carrier.", "The remaining notes are on the crystal's structure and ground state.", "The gap in r²SCAN is typically 20 to 30% too narrow, by our tests."], "caution": "Some of these results are doubtful; see the notes after them.", "structure": {"cell": {"a": 6.622, "b": 6.635, "c": 6.638, "alpha": 98.03, "beta": 98.81, "gamma": 100.44}, "sites": [["La", "1a", 0, 0, 0], ["La", "1a", 0.0981, 0.2662, 0.5671], ["La", "1a", 0.4024, 0.788, 0.7201], ["La", "1a", 0.5629, 0.0938, 0.2636], ["Zr", "1a", 0.3245, 0.5352, 0.1561], ["Zr", "1a", 0.7177, 0.4068, 0.8758], ["Zr", "1a", 0.8445, 0.7008, 0.4631], ["O", "1a", 0.023, 0.3791, 0.9584], ["O", "1a", 0.1016, 0.9446, 0.6737], ["O", "1a", 0.1052, 0.5824, 0.4159], ["O", "1a", 0.275, 0.2513, 0.2676], ["O", "1a", 0.2855, 0.81, 0.0546], ["O", "1a", 0.3974, 0.4544, 0.8392], ["O", "1a", 0.5244, 0.7588, 0.4076], ["O", "1a", 0.6384, 0.0971, 0.9184], ["O", "1a", 0.663, 0.4872, 0.1846], ["O", "1a", 0.7522, 0.3183, 0.5696], ["O", "1a", 0.7701, 0.6994, 0.7692], ["O", "1a", 0.8801, 0.9529, 0.3097]], "relaxed_in": "r²SCAN", "starting_structure": "a guess, made by putting other elements into another crystal's structure, and relaxing or resizing it with learned potentials"}, "values": {"host_band_gap_eV": 5.47, "stable_charges": [1, -1], "transition_levels": [{"charges": "+1/-1", "above_valence_band_eV": 3.34, "below_conduction_band_eV": 2.13}], "formation_energy_with_fermi_level_at_valence_band_top_eV": {"+1": -2.41, "-1": 4.27}, "formation_energy_with_fermi_level_in_mid_gap_eV": 0.33, "growth_for_these_energies": {"favours_the_defect": "most", "chemical_potentials_from_elements_at_0_K_eV": {"H": -0.71}, "in_equilibrium_with": ["H₂ gas at 1000 K and 1 bar"]}}, "ground_state": {"method": "r²SCAN", "program": "our DFT code", "energy_above_hull_meV_per_atom": 65, "magnetic_order": "none"}, "notes_on_the_results": {"notes": ["Aligned by the mean electrostatic potential, HSE06's valence-band top lies 0.70 eV below r²SCAN's, and its conduction-band bottom 0.38 eV above r²SCAN's, whose gap is 4.39 eV with the supercell's settings. Unless it is said below, a deep level stays put while those edges move, so its depth changes by that edge's shift.", "The level (+1/−1) takes more than one electron at once (negative U), and there the charge 0 lies 1.19 eV higher.", "At a charge of +1, it has 1 O at 0.98 Å. At a charge of −1, it has 1 Zr at 2.25 Å, 3 La at 2.41 to 2.54 Å and 4 O at 2.42 to 2.74 Å.", "Much of the conduction-band bottom lies on La, whose 4f levels r²SCAN misplaces, so the defect's levels are less sure than usual.", "With the Fermi level at the valence-band top, the formation energy is 2.12 eV at a charge of 0. By these runs that charge is never stable.", "H₂ is taken as no richer than at 1000 K and 1 bar, and all else is at 0 K. Steam and hydrogen's other gaseous compounds are counted only as solids at 0 K, so in a crystal that hydrogen reduces easily the true formation energy is higher. With the Fermi level less than 2.41 eV above the valence-band top, or less than 1.20 eV below the conduction-band bottom, its energy is below zero, so it would form until it had pushed the Fermi level back.", "The remaining notes are on the crystal's structure and ground state.", "Another structure of this formula, one built by analogy with a form of Y₄Zr₃O₁₂, in space group P-1, lies 24 meV per atom below the crystal."]}, "run_times": {"this_property": ["Our DFT code, r²SCAN single point (19 atoms, 36 k-points): 22 s on 4 vCPUs (AMD EPYC).", "Our DFT code, HSE06 single point with band energies (19 atoms, 3×3×3 k-mesh, bands at 6 k-points): 2.9 min on 16 vCPUs (AMD EPYC).", "Our DFT code, r²SCAN single point with band energies (19 atoms, 75 k-points, bands at 4 k-points): 12 s on 16 vCPUs (AMD EPYC).", "Our DFT code, r²SCAN DFPT Γ-point phonons, permittivity and Born charges with their ground state (19 atoms, 36 k-points, further k-points of its own for the field's response): 81 s on 16 vCPUs (AMD EPYC).", "pydefect, finite-size charge corrections, 17 runs: 2 to 4 s each on 4 vCPUs (AMD EPYC), summing to 45 s.", "Its runs, timed or not, include those on the perfect crystal, and any on an element, but not those behind its hull of competing phases."]}}